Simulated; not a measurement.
{"formula": "Al2SbP", "space_group": "I-42d", "property": "surface energy and band edges", "of": {"face": "(1 0 1)", "termination": "half a plane of Al, with Sb at 0.65 Å beneath it as cut"}, "method": {"name": "r²SCAN+rVV10 on a slab, with HSE06 for the band edges that are marked so", "program": "dft", "known_error": "In our tests on ten faces, ionisation energies were on average 0.4 eV off in HSE06 and 0.8 in r²SCAN, and up to 1.1 and 1.7 too low (MgO), and seven faces' affinities 0.3 and 0.4 eV off on average, and up to 0.9 and 1.2; the surface energy is untested."}, "notes": ["The band edges are the crystal's own, and leave out the face's states in the gap.", "The cut leaves half of one plane on each side, and a face that ends in a whole plane can have very different values.", "The cut breaks 8.0 Al–Sb (2.65 Å) and 2.7 Al–P (2.39 Å) bonds per nm², for the two new faces together.", "The slab is bare and stoichiometric. A learned potential (PET-OMat) chose its cut and starting positions, from which r²SCAN+rVV10 relaxed it, with its middle held. A reconstruction may have been missed.", "The values leave out spin–orbit coupling.", "The remaining notes are on the crystal's structure and ground state.", "The gap in r²SCAN+rVV10 is typically 20 to 30% too narrow, by our tests."], "caution": "Some of these results are doubtful; see the notes after them.", "values": {"surface_energy_J_per_m2": 1.2, "ionisation_energy_eV": 5.34, "electron_affinity_eV": 3.88, "ionisation_energy_hse06_eV": 5.5, "electron_affinity_hse06_eV": 3.71, "gap_at_face_eV": 1.0, "empty_surface_states_below_conduction_bottom_eV": 0.46, "tensile_surface_stress_averaged_over_directions_N_per_m": 1.6, "outer_atoms_move_out_from_slab_middle_A": {"Al": -0.74}}, "structure": {"cell": {"a": 5.814, "c": 11.541}, "sites": [["Al", "8d", 0.2879, 0.25, 0.125], ["Sb", "4a", 0, 0, 0], ["P", "4b", 0, 0, 0.5]], "relaxed_in": "r²SCAN+rVV10", "starting_structure": "a calculated one from the Alexandria database", "slab": {"atoms": 64, "thickness_A": 20.8, "surface_cell": {"a": 5.81, "b": 12.92, "gamma": 90.0}}}, "ground_state": {"method": "r²SCAN+rVV10", "program": "dft", "energy_above_hull_meV_per_atom": 36, "magnetic_order": "none"}, "notes_on_the_results": {"notes": ["Relaxing moves Sb atoms by up to 1.3 Å, so the values are of a face that has rearranged, and may no longer end as it was cut.", "Another cut of this face gives 1.23 J/m², as the mean of its two sides.", "Another cut of this face, which the learned potential puts about as low or lower, wasn't calculated to the end or failed a check."]}, "run_times": {"this_property": ["The learned potential PET-OMat, first guess at the structure, which DFT may not use (8 atoms): 7 s on 4 vCPUs (Intel Xeon).", "The learned potential PET-OMat, screening and relaxations of candidate slabs, 4 runs (at most 128 atoms): from 41 s (1 face) to 3.4 min (13 faces) on 16 vCPUs, summing to 6.3 min.", "r²SCAN+rVV10 relaxation in a fixed cell, 2 runs (24 atoms, 9 k-points, cell with vacuum): 46 s (4 steps) and 50 s (6 steps) on 4 vCPUs (Intel Xeon).", "r²SCAN+rVV10 relaxation in a fixed cell (40 atoms, 9 k-points, cell with vacuum, 5 steps): 62 s on 16 vCPUs (Intel Xeon).", "r²SCAN+rVV10 single point, 5 runs: from 4 s (8 atoms, 54 k-points) to 42 s (24 atoms, 16 k-points, cell with vacuum) on 4 vCPUs, summing to 1.9 min.", "r²SCAN+rVV10 single point with band energies, 4 runs (cell with vacuum): from 40 s (32 atoms, 16 k-points, bands at 28 k-points) to 3.9 min (64 atoms, 50 k-points, bands at 18 k-points) on 16 vCPUs, summing to 7.2 min.", "r²SCAN+rVV10 single point with band energies (8 atoms, 75 k-points, bands at 1 k-point): 6 s on 4 vCPUs (AMD EPYC).", "HSE06 single point with band energies (8 atoms, 75 k-points, bands at 3 k-points): 11 s on 16 vCPUs (AMD EPYC).", "r²SCAN+rVV10 single point, 5 runs: from 10 s (8 atoms, 60 k-points) to 23 s (16 atoms, 105 k-points) on 4 vCPUs (AMD EPYC), summing to 91 s.", "r²SCAN+rVV10 single point, 13 runs: from 16 s (32 atoms, 16 k-points, cell with vacuum) to 2.6 min (64 atoms, 50 k-points, cell with vacuum) on 16 vCPUs (AMD EPYC), summing to 11 min.", "HSE06 single point, 4 runs (cell with vacuum): from 21 s (24 atoms, 4 k-points) to 3.0 min (48 atoms, 8 k-points) on 16 vCPUs (AMD EPYC), summing to 5.9 min.", "r²SCAN+rVV10 relaxation in a fixed cell, 6 runs (cell with vacuum): from 18 s (32 atoms, 9 k-points, 5 steps) to 2.0 min (48 atoms, 21 k-points, 15 steps) on 16 vCPUs (AMD EPYC), summing to 6.3 min.", "r²SCAN+rVV10 single point with band energies (8 atoms, 32 k-points, bands at 1 k-point): 6 s on 4 vCPUs (Intel Xeon 6975P-C).", "Together these used 10 vCPU-hours.", "These runs were for 5 cuts of its faces together."]}}